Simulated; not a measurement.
{"material": "amorphous Al₀.₈Ti₀.₂O₁.₆ on monolayer MoSe₂", "family": "amorphous insulators on monolayer channels", "design": {"channel": "MoSe2", "host": "Al", "guest": "Ti", "share": 0.2, "nitrogen": 0}, "what": "one cell of amorphous Al₀.₈Ti₀.₂O₁.₆", "formula": "Al36Ti9O72", "method": "Quenched from the melt with the learned potential PET-MAD, which also gave the vibrations, and relaxed with its cell in r²SCAN (our DFT code). The gap with vibrations is from one snapshot, so its difference from the gap at rest is noisy. A gap is at Γ. It passes over one filled level for every 20 anions, and up to as many empty ones that are spread over fewer than ten atoms. Our DFT code is version 0.2.0, and VASP is version 6.6.1, in our patched build r10. PET-MAD gives forces in two ways, as the gradient of its energy and by a quicker direct prediction, which needn't agree with it. This cell was quenched with the gradient, and the glasses in the method's own check against measurements with the direct forces. The optical permittivity is from r²SCAN in VASP.", "check_against_measurements": {"summary": "This method failed its check, against 20 barriers for holes by photoemission on MoS₂ and WS₂ of one or more layers. A change of insulator was 1.31 eV off (root mean square), where 0.5 was allowed and predicting no change gives 1.28. The values were 1.0 eV off, and the worst, one each of TiO₂ and ZnO, 2.5 eV. Three changes of channel on silica were 0.95 eV off, against 0.57. Six conduction edges by internal photoemission were from 0.4 eV too low to 1.4 eV too high. These figures are from before hydrogen was tethered to the anions in the melt. The channel's gap, which the barrier for electrons subtracts, is unchecked, as are the density, the permittivity and the bonds.", "properties": {}}, "caveats": ["By our own rule, a cell is partly crystallised if its cations' strongest Bragg peak is over half a perfect crystal's. Glassy ones have 0.15 to 0.4 of it, and some lie between.", "The hybrid's gaps of these glasses can miss those of real films by about 2 eV either way. Silica's is 9.9 eV against a measured 8.9 (Afanas'ev and Stesmans, 2000)."], "quench_ps": 13.8, "partly_crystallised": false, "density_g_cm3": 3.068, "optical_permittivity_zz": 3.031, "gap_ev": {"r2scan": 4.195, "hse06": 5.576, "dielectric_dependent_pbe0": 7.207, "dielectric_dependent_pbe0_with_vibrations": 6.608}, "cations": {"Al": {"anions_around": 4.472, "median_bond_angstrom": 1.809}, "Ti": {"anions_around": 5.222, "median_bond_angstrom": 1.896}}, "largest_force_left_ev_angstrom": 0.037, "structure_from_learned_potential": {"lattice_angstrom": [[11.208, 0.0, 0.0], [0.0, 11.208, 0.0], [0.0, 0.0, 11.208]], "sites_fractional": [["O", 0.2281, 0.49, 0.0315], ["O", 0.7767, 0.925, 0.1599], ["O", 0.2496, 0.6303, 0.3539], ["O", 0.7457, 0.5887, 0.3861], ["Al", 0.5887, 0.4043, 0.0787], ["O", 0.6033, 0.5407, 0.5816], ["O", 0.8779, 0.9839, 0.654], ["Al", 0.7135, 0.7156, 0.8831], ["Al", 0.722, 0.2289, 0.8672], ["Al", 0.8134, 0.2784, 0.1555], ["O", 0.9688, 0.6845, 0.618], ["Al", 0.8254, 0.3103, 0.586], ["Al", 0.8218, 0.4657, 0.9772], ["O", 0.1397, 0.9909, 0.5101], ["Al", 0.5007, 0.945, 0.6187], ["O", 0.7985, 0.8206, 0.8139], ["Al", 0.1709, 0.2244, 0.8078], ["Al", 0.8421, 0.025, 0.0453], ["Al", 0.0875, 0.8552, 0.0897], ["Al", 0.4537, 0.3069, 0.8551], ["O", 0.8758, 0.3124, 0.0112], ["O", 0.9594, 0.2216, 0.5713], ["O", 0.681, 0.374, 0.9281], ["O", 0.2268, 0.2262, 0.5212], ["Al", 0.4406, 0.3936, 0.3177], ["Al", 0.6075, 0.6914, 0.5394], ["O", 0.4176, 0.7622, 0.9545], ["O", 0.0431, 0.8167, 0.2319], ["O", 0.7424, 0.4908, 0.1115], ["O", 0.3782, 0.0619, 0.9447], ["O", 0.3038, 0.8202, 0.7862], ["Al", 0.2675, 0.8122, 0.9514], ["O", 0.0828, 0.3313, 0.3715], ["Ti", 0.0417, 0.9486, 0.3641], ["Ti", 0.4146, 0.7426, 0.2986], ["O", 0.9824, 0.5745, 0.3883], ["Al", 0.6092, 0.5168, 0.86], ["Al", 0.246, 0.0861, 0.5776], ["O", 0.4836, 0.9537, 0.7808], ["O", 0.3222, 0.8616, 0.3631], ["O", 0.3078, 0.328, 0.7983], ["O", 0.565, 0.1877, 0.846], ["O", 0.1551, 0.2741, 0.9583], ["O", 0.6528, 0.2594, 0.1369], ["O", 0.9785, 0.9429, 0.0057], ["Al", 0.4596, 0.772, 0.788], ["Ti", 0.5895, 0.1845, 0.476], ["O", 0.1525, 0.5819, 0.7952], ["O", 0.5344, 0.5357, 0.002], ["O", 0.1893, 0.9537, 0.9079], ["O", 0.04, 0.8356, 0.758], ["O", 0.4522, 0.061, 0.1744], ["Ti", 0.2387, 0.8492, 0.4983], ["Al", 0.0435, 0.9611, 0.8556], ["Ti", 0.8625, 0.5982, 0.5055], ["O", 0.8896, 0.9746, 0.3856], ["Ti", 0.3172, 0.0509, 0.1011], ["O", 0.6555, 0.0862, 0.3211], ["O", 0.5789, 0.6706, 0.8101], ["O", 0.3495, 0.5261, 0.6545], ["O", 0.6124, 0.9833, 0.0105], ["Al", 0.0872, 0.6807, 0.323], ["Al", 0.0044, 0.4438, 0.2835], ["O", 0.5675, 0.4522, 0.2415], ["Al", 0.561, 0.1622, 0.2238], ["O", 0.7659, 0.5689, 0.8723], ["O", 0.2548, 0.1058, 0.7332], ["O", 0.1372, 0.7294, 0.9965], ["O", 0.5126, 0.7021, 0.4116], ["O", 0.1597, 0.4742, 0.5586], ["O", 0.2494, 0.1956, 0.1499], ["O", 0.6579, 0.7386, 0.0259], ["O", 0.9869, 0.496, 0.9701], ["O", 0.7587, 0.7392, 0.5679], ["Al", 0.2221, 0.4509, 0.7195], ["Al", 0.9156, 0.1285, 0.6977], ["Al", 0.6398, 0.87, 0.1072], ["Al", 0.5322, 0.0466, 0.9024], ["O", 0.0945, 0.5638, 0.2076], ["O", 0.7961, 0.1034, 0.9217], ["Al", 0.2803, 0.5635, 0.5044], ["Al", 0.0291, 0.3468, 0.013], ["O", 0.091, 0.7982, 0.4345], ["Al", 0.2532, 0.5455, 0.1906], ["O", 0.2458, 0.8981, 0.1068], ["Al", 0.7919, 0.0289, 0.28], ["O", 0.0518, 0.3322, 0.1648], ["O", 0.8648, 0.4579, 0.5773], ["O", 0.523, 0.8012, 0.1862], ["Al", 0.7229, 0.4907, 0.2698], ["Ti", 0.8719, 0.8253, 0.673], ["O", 0.8496, 0.3843, 0.273], ["Al", 0.3136, 0.9834, 0.8101], ["O", 0.4894, 0.2444, 0.3381], ["O", 0.0985, 0.0748, 0.2816], ["Ti", 0.1002, 0.3184, 0.5403], ["O", 0.105, 0.3355, 0.7176], ["O", 0.2302, 0.7083, 0.586], ["O", 0.86, 0.1288, 0.1731], ["O", 0.7242, 0.2652, 0.4809], ["Al", 0.1212, 0.5767, 0.9525], ["O", 0.3775, 0.6399, 0.164], ["O", 0.5239, 0.4208, 0.773], ["O", 0.0333, 0.1109, 0.8015], ["Al", 0.1077, 0.7022, 0.6942], ["O", 0.3512, 0.9691, 0.5757], ["Al", 0.5008, 0.6792, 0.0617], ["Al", 0.1272, 0.2255, 0.2543], ["O", 0.4381, 0.3219, 0.0147], ["O", 0.5951, 0.0445, 0.5567], ["O", 0.5144, 0.7899, 0.6295], ["Ti", 0.4857, 0.44, 0.6051], ["O", 0.3161, 0.4024, 0.219], ["O", 0.8005, 0.2408, 0.7286], ["O", 0.5015, 0.2787, 0.5761], ["O", 0.399, 0.4671, 0.4479], ["Al", 0.2859, 0.3387, 0.0647]]}, "structure_after_r2scan": {"lattice_angstrom": [[10.999, 0.115, 0.065], [0.115, 11.05, -0.297], [0.065, -0.297, 11.384]], "sites_fractional": [["O", 0.2252, 0.4899, 0.0339], ["O", 0.7827, 0.9132, 0.1617], ["O", 0.2464, 0.6335, 0.3582], ["O", 0.7317, 0.5976, 0.3985], ["Al", 0.5843, 0.4073, 0.0788], ["O", 0.6078, 0.5272, 0.5763], ["O", 0.8738, 0.9829, 0.6541], ["Al", 0.7126, 0.7132, 0.8786], ["Al", 0.7256, 0.2283, 0.8627], ["Al", 0.8115, 0.2788, 0.1557], ["O", 0.9729, 0.6787, 0.6276], ["Al", 0.8246, 0.3053, 0.5853], ["Al", 0.8208, 0.4683, 0.9841], ["O", 0.1422, 0.9969, 0.5163], ["Al", 0.5089, 0.9304, 0.6152], ["O", 0.7933, 0.8243, 0.8177], ["Al", 0.1723, 0.229, 0.806], ["Al", 0.8207, 0.0196, 0.0353], ["Al", 0.0795, 0.8598, 0.0956], ["Al", 0.4561, 0.3039, 0.8517], ["O", 0.8762, 0.3144, 0.0176], ["O", 0.962, 0.2128, 0.5697], ["O", 0.6805, 0.3725, 0.9331], ["O", 0.2284, 0.226, 0.5237], ["Al", 0.4373, 0.3955, 0.3177], ["Al", 0.6165, 0.6731, 0.5178], ["O", 0.4136, 0.7631, 0.95], ["O", 0.0454, 0.8219, 0.2378], ["O", 0.7384, 0.5018, 0.1169], ["O", 0.3932, 0.0534, 0.9445], ["O", 0.3013, 0.8182, 0.7835], ["Al", 0.2625, 0.8165, 0.9487], ["O", 0.083, 0.3361, 0.3741], ["Ti", 0.0454, 0.958, 0.3694], ["Ti", 0.4097, 0.7482, 0.2955], ["O", 0.9766, 0.5815, 0.3905], ["Al", 0.6096, 0.5116, 0.862], ["Al", 0.2565, 0.0882, 0.5816], ["O", 0.4955, 0.942, 0.7778], ["O", 0.309, 0.8689, 0.3583], ["O", 0.3089, 0.3338, 0.7975], ["O", 0.5698, 0.18, 0.8421], ["O", 0.1588, 0.2717, 0.9587], ["O", 0.6491, 0.2618, 0.1366], ["O", 0.9745, 0.9461, 0.0072], ["Al", 0.4592, 0.7616, 0.7775], ["Ti", 0.5856, 0.1738, 0.4719], ["O", 0.1532, 0.5856, 0.7995], ["O", 0.5291, 0.5361, 0.001], ["O", 0.1935, 0.9655, 0.9109], ["O", 0.0392, 0.843, 0.7635], ["O", 0.4568, 0.0548, 0.1672], ["Ti", 0.2352, 0.8481, 0.4979], ["Al", 0.0428, 0.972, 0.8641], ["Ti", 0.8681, 0.5971, 0.5158], ["O", 0.8907, 0.9904, 0.3866], ["Ti", 0.3189, 0.0482, 0.0941], ["O", 0.653, 0.0828, 0.3142], ["O", 0.5793, 0.661, 0.8067], ["O", 0.3531, 0.5309, 0.6602], ["O", 0.6416, 0.9886, 0.0118], ["Al", 0.0818, 0.687, 0.3269], ["Al", 0.0014, 0.4456, 0.2871], ["O", 0.5604, 0.4592, 0.2419], ["Al", 0.5604, 0.1625, 0.2206], ["O", 0.7687, 0.564, 0.875], ["O", 0.2665, 0.1078, 0.7359], ["O", 0.1312, 0.7339, 0.9956], ["O", 0.5049, 0.7019, 0.4058], ["O", 0.1611, 0.4759, 0.5644], ["O", 0.2521, 0.1965, 0.1463], ["O", 0.6514, 0.7417, 0.0183], ["O", 0.9871, 0.4963, 0.9745], ["O", 0.7616, 0.7352, 0.5753], ["Al", 0.2236, 0.4526, 0.7185], ["Al", 0.9198, 0.1282, 0.6964], ["Al", 0.6409, 0.8704, 0.1109], ["Al", 0.5495, 0.0383, 0.9002], ["O", 0.0883, 0.5659, 0.2118], ["O", 0.8056, 0.1031, 0.9093], ["Al", 0.2792, 0.566, 0.5075], ["Al", 0.031, 0.3481, 0.019], ["O", 0.0794, 0.8044, 0.4426], ["Al", 0.249, 0.549, 0.1906], ["O", 0.2412, 0.9007, 0.1049], ["Al", 0.7962, 0.0278, 0.2744], ["O", 0.052, 0.3314, 0.168], ["O", 0.8784, 0.4487, 0.5684], ["O", 0.5204, 0.8054, 0.1852], ["Al", 0.7159, 0.5007, 0.2727], ["Ti", 0.872, 0.8257, 0.6795], ["O", 0.8435, 0.3897, 0.2745], ["Al", 0.3206, 0.9829, 0.8107], ["O", 0.4856, 0.2453, 0.3363], ["O", 0.1044, 0.0787, 0.285], ["Ti", 0.0965, 0.3195, 0.5418], ["O", 0.104, 0.3377, 0.717], ["O", 0.2278, 0.7104, 0.5866], ["O", 0.8521, 0.1255, 0.1656], ["O", 0.7192, 0.2588, 0.4847], ["Al", 0.1207, 0.5776, 0.9535], ["O", 0.3676, 0.6484, 0.1601], ["O", 0.532, 0.4108, 0.7692], ["O", 0.0381, 0.1157, 0.7985], ["Al", 0.1134, 0.7068, 0.703], ["O", 0.3558, 0.9604, 0.5768], ["Al", 0.4938, 0.6847, 0.0575], ["Al", 0.1314, 0.2282, 0.2552], ["O", 0.4389, 0.3204, 0.0099], ["O", 0.5946, 0.0326, 0.5467], ["O", 0.5184, 0.773, 0.6224], ["Ti", 0.4857, 0.4337, 0.6057], ["O", 0.3144, 0.4055, 0.2177], ["O", 0.8024, 0.2457, 0.727], ["O", 0.4883, 0.2667, 0.5731], ["O", 0.398, 0.4659, 0.4521], ["Al", 0.2859, 0.3373, 0.0632]]}, "run_times": ["r²SCAN and HSE06 on the channel in our DFT code, 2 runs (3 to 12 atoms): 10 to 58 s each on 16 vCPUs (AMD EPYC).", "melt and quench of the film with PET-MAD, 16 runs (155 atoms): 1,010 to 2,825 s each on 4 vCPUs (AMD EPYC, Intel Xeon).", "relaxation of the sheet on the film with PET-MAD and D3, 16 runs (191 atoms): 685 to 983 s each on 4 vCPUs (AMD EPYC).", "r²SCAN+rVV10 relaxation of the stack in our DFT code, 16 runs (191 atoms): 87 to 249 s each on 16 vCPUs (AMD EPYC, Intel Xeon).", "melt, quench and vibrations of the glass with PET-MAD, on its energy's gradient, 6 runs (117 atoms): 2,584 to 2,956 s each on 4 vCPUs (Intel Xeon).", "r²SCAN relaxation of the glass in our DFT code, 6 runs (117 atoms): 108 to 408 s each on 16 vCPUs (AMD EPYC, Intel Xeon).", "levels of the glass in our DFT code, once with HSE06 and twice with dielectric-dependent PBE0, 6 runs (117 atoms): 160 to 321 s each on 16 vCPUs (AMD EPYC, Intel Xeon)."]}